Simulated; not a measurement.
{"series": "Ions by the loss of O from MoO(OMe)ₙ, in the gas", "what_changes": "the number of OMe ligands, n", "about": "These values are gathered from the members' own records, and the series may have further members that aren't given here. A pair of members is compared in the methods that have both. The methods disagree on it if two put it in opposite orders, each by more than any stated margin, and it's otherwise too close to tell if one is within that margin. Signs are counted likewise. A percentage is null where the mean size is within the margin. Agreement between methods doesn't show that they're right.", "quantities": [{"quantity": "the threshold at 0 K of dissociative attachment, with the electron on what is lost, in eV", "methods_and_checks": ["A threshold is the least energy that an electron has to bring for the parts at rest, with no barrier or resonance calculated, and a negative one means that the step gives out energy. Single points in PySCF, in a triple-zeta basis with diffuse functions (quadruple zeta for CCSD(T)), on ωB97X-D3(BJ) structures, with a shared spin–orbit shift and, unless the value is vertical, zero-point energy. A member may never have been made. Each ion has the lowest form that any start reached. Other isomers weren't searched for, and may lie lower. Thresholds of attachment aren't checked against measurements."], "members": [{"member": "e⁻ + MoO → Mo + O⁻", "ωB97M-V": 3.7, "PBE0-D3(BJ)": 3.68, "r²SCAN-D4": 3.85, "B2GP-PLYP-D3(BJ)": 4.08, "CCSD(T)": 3.94}, {"member": "e⁻ + MoO(OMe) → Mo(OMe) + O⁻", "note": "ωB97M-V is 0.36 eV from CCSD(T) for this value, so the main value is unsure.", "ωB97M-V": 5.14, "PBE0-D3(BJ)": 5.13, "r²SCAN-D4": 5.29, "B2GP-PLYP-D3(BJ)": 5.58, "CCSD(T)": 5.5}, {"member": "e⁻ + MoO(OMe)2 → Mo(OMe)2 + O⁻", "note": "The methods disagree on the spin of MoO(OMe)2: the triplet is lower in PBE0-D3(BJ) and r²SCAN-D4, by up to 0.10 eV. The relaxed MoO(OMe)2 is taken as the singlet in every method. The methods disagree on the spin of Mo(OMe)2: the quintet is lower in PBE0-D3(BJ) and r²SCAN-D4, by up to 0.38 eV. The relaxed Mo(OMe)2 is taken as the triplet in every method. Its own record has more doubts.", "ωB97M-V": 5.19, "PBE0-D3(BJ)": 5.37, "r²SCAN-D4": 5.65, "B2GP-PLYP-D3(BJ)": 5.63, "CCSD(T)": 5.55}], "agreement": {"margin": 0.05, "all methods": {"on_each_member's_sign": {"agree": 3, "disagree": 0}, "on_each_pair's_order": {"agree": 2, "disagree": 0, "too_close_to_tell": 1}}, "PBE0-D3(BJ) against ωB97M-V": {"on_each_member's_sign": {"agree": 3, "disagree": 0}, "on_each_pair's_order": {"agree": 2, "disagree": 0, "too_close_to_tell": 1}, "mean_difference": 0.05, "mean_absolute_difference_as_percent_of_the_mean_size": 1.5, "mean_absolute_difference_in_changes_between_members_as_percent_of_their_mean_size": 13.4}, "r²SCAN-D4 against ωB97M-V": {"on_each_member's_sign": {"agree": 3, "disagree": 0}, "on_each_pair's_order": {"agree": 2, "disagree": 0, "too_close_to_tell": 1}, "mean_difference": 0.253, "mean_absolute_difference_as_percent_of_the_mean_size": 5.4, "mean_absolute_difference_in_changes_between_members_as_percent_of_their_mean_size": 20.8}, "B2GP-PLYP-D3(BJ) against ωB97M-V": {"on_each_member's_sign": {"agree": 3, "disagree": 0}, "on_each_pair's_order": {"agree": 2, "disagree": 0, "too_close_to_tell": 1}, "mean_difference": 0.42, "mean_absolute_difference_as_percent_of_the_mean_size": 9.0, "mean_absolute_difference_in_changes_between_members_as_percent_of_their_mean_size": 4.0}, "CCSD(T) against ωB97M-V": {"on_each_member's_sign": {"agree": 3, "disagree": 0}, "on_each_pair's_order": {"agree": 2, "disagree": 0, "too_close_to_tell": 1}, "mean_difference": 0.32, "mean_absolute_difference_as_percent_of_the_mean_size": 6.8, "mean_absolute_difference_in_changes_between_members_as_percent_of_their_mean_size": 8.1}}}, {"quantity": "the threshold at 0 K of dissociative ionisation, in eV", "methods_and_checks": ["A threshold is the least energy that an electron has to bring for the parts at rest, with no barrier or resonance calculated, and a negative one means that the step gives out energy. Single points in PySCF, in a triple-zeta basis with diffuse functions (quadruple zeta for CCSD(T)), on ωB97X-D3(BJ) structures, with a shared spin–orbit shift and, unless the value is vertical, zero-point energy. A member may never have been made. Each ion has the lowest form that any start reached. Other isomers weren't searched for, and may lie lower. The check that follows covers only the members that are marked as within it. On 16 measured thresholds of dissociative ionisation (of halomethanes, three hydrides and three carbonyls), ωB97M-V is off by a mean of 0.25 eV (2.1%), which passes the limit of 3% that was set beforehand, as do its trends."], "members": [{"member": "e⁻ + MoO → Mo⁺ + O + 2 e⁻", "note": "CCSD(T) is unsure, since its triples move it by 0.78 eV for this value.", "ωB97M-V": 12.08, "PBE0-D3(BJ)": 12.24, "r²SCAN-D4": 12.81, "B2GP-PLYP-D3(BJ)": 12.43, "CCSD(T)": 12.42}, {"member": "e⁻ + MoO(OMe) → Mo(OMe)⁺ + O + 2 e⁻", "note": "CCSD(T) is unsure, since its triples move it by 0.61 eV for this value.", "ωB97M-V": 13.71, "PBE0-D3(BJ)": 13.67, "r²SCAN-D4": 13.96, "B2GP-PLYP-D3(BJ)": 13.99, "CCSD(T)": 13.99}], "agreement": {"margin": 0.05, "all methods": {"on_each_member's_sign": {"agree": 2, "disagree": 0}, "on_each_pair's_order": {"agree": 1, "disagree": 0}}, "PBE0-D3(BJ) against ωB97M-V": {"on_each_member's_sign": {"agree": 2, "disagree": 0}, "on_each_pair's_order": {"agree": 1, "disagree": 0}, "mean_difference": 0.06, "mean_absolute_difference_as_percent_of_the_mean_size": 0.8, "mean_absolute_difference_in_changes_between_members_as_percent_of_their_mean_size": 12.3}, "r²SCAN-D4 against ωB97M-V": {"on_each_member's_sign": {"agree": 2, "disagree": 0}, "on_each_pair's_order": {"agree": 1, "disagree": 0}, "mean_difference": 0.49, "mean_absolute_difference_as_percent_of_the_mean_size": 3.8, "mean_absolute_difference_in_changes_between_members_as_percent_of_their_mean_size": 29.4}, "B2GP-PLYP-D3(BJ) against ωB97M-V": {"on_each_member's_sign": {"agree": 2, "disagree": 0}, "on_each_pair's_order": {"agree": 1, "disagree": 0}, "mean_difference": 0.315, "mean_absolute_difference_as_percent_of_the_mean_size": 2.4, "mean_absolute_difference_in_changes_between_members_as_percent_of_their_mean_size": 4.3}, "CCSD(T) against ωB97M-V": {"on_each_member's_sign": {"agree": 2, "disagree": 0}, "on_each_pair's_order": {"agree": 1, "disagree": 0}, "mean_difference": 0.31, "mean_absolute_difference_as_percent_of_the_mean_size": 2.4, "mean_absolute_difference_in_changes_between_members_as_percent_of_their_mean_size": 3.7}}}, {"quantity": "the threshold at 0 K of dissociative attachment, with the electron on what remains, in eV", "methods_and_checks": ["A threshold is the least energy that an electron has to bring for the parts at rest, with no barrier or resonance calculated, and a negative one means that the step gives out energy. Single points in PySCF, in a triple-zeta basis with diffuse functions (quadruple zeta for CCSD(T)), on ωB97X-D3(BJ) structures, with a shared spin–orbit shift and, unless the value is vertical, zero-point energy. A member may never have been made. Each ion has the lowest form that any start reached. Other isomers weren't searched for, and may lie lower. Thresholds of attachment aren't checked against measurements."], "members": [{"member": "e⁻ + MoO → Mo⁻ + O", "ωB97M-V": 4.55, "PBE0-D3(BJ)": 4.7, "r²SCAN-D4": 5.01, "B2GP-PLYP-D3(BJ)": 4.89, "CCSD(T)": 4.63}, {"member": "e⁻ + MoO(OMe) → Mo(OMe)⁻ + O", "ωB97M-V": 5.87, "PBE0-D3(BJ)": 6.0, "r²SCAN-D4": 6.3, "B2GP-PLYP-D3(BJ)": 6.34, "CCSD(T)": 6.1}], "agreement": {"margin": 0.05, "all methods": {"on_each_member's_sign": {"agree": 2, "disagree": 0}, "on_each_pair's_order": {"agree": 1, "disagree": 0}}, "PBE0-D3(BJ) against ωB97M-V": {"on_each_member's_sign": {"agree": 2, "disagree": 0}, "on_each_pair's_order": {"agree": 1, "disagree": 0}, "mean_difference": 0.14, "mean_absolute_difference_as_percent_of_the_mean_size": 2.7, "mean_absolute_difference_in_changes_between_members_as_percent_of_their_mean_size": 1.5}, "r²SCAN-D4 against ωB97M-V": {"on_each_member's_sign": {"agree": 2, "disagree": 0}, "on_each_pair's_order": {"agree": 1, "disagree": 0}, "mean_difference": 0.445, "mean_absolute_difference_as_percent_of_the_mean_size": 8.5, "mean_absolute_difference_in_changes_between_members_as_percent_of_their_mean_size": 2.3}, "B2GP-PLYP-D3(BJ) against ωB97M-V": {"on_each_member's_sign": {"agree": 2, "disagree": 0}, "on_each_pair's_order": {"agree": 1, "disagree": 0}, "mean_difference": 0.405, "mean_absolute_difference_as_percent_of_the_mean_size": 7.8, "mean_absolute_difference_in_changes_between_members_as_percent_of_their_mean_size": 9.8}, "CCSD(T) against ωB97M-V": {"on_each_member's_sign": {"agree": 2, "disagree": 0}, "on_each_pair's_order": {"agree": 1, "disagree": 0}, "mean_difference": 0.155, "mean_absolute_difference_as_percent_of_the_mean_size": 3.0, "mean_absolute_difference_in_changes_between_members_as_percent_of_their_mean_size": 11.4}}}]}